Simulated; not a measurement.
{"formula": "ScRu", "space_group": "Pm-3m", "property": "relaxed structure and ground state", "method": {"name": "optB86b-vdW", "program": "VASP 6.6.1", "in_general": "The crystal is relaxed with density functional theory in VASP, a plane-wave PAW code, using optB86b-vdW, a nonlocal van der Waals functional, with spin. DFT starts from a learned potential's guess (PET-MAD or PET-OMat) where that lies near the starting structure, and from the starting structure too where the guess goes far. A few collinear magnetic orders are tried wherever a moment survives, and the relaxation keeps the starting symmetry unless such an order lowers it. All this is at 0 K, for perfectly ordered crystals, without zero-point energy, spin–orbit coupling or a Hubbard U. VASP gives the energies, forces and stresses, and our own optimiser moves the atoms and the cell, with the stress corrected for the finite cutoff."}, "values": {"volume_Å3_per_atom": 16.13, "density_g_per_cm3": 7.52, "formation_energy_eV_per_atom": -0.547, "band_gap_eV": 0.0, "magnetic_order": "none"}, "structure": {"cell": {"a": 3.183}, "sites": [["Sc", "1a", 0, 0, 0], ["Ru", "1b", 0.5, 0.5, 0.5]], "relaxed_in": "optB86b-vdW", "starting_structure": "a measured one from the Crystallography Open Database", "before_relaxation": {"space_group": "Pm-3m", "cell": {"a": 3.203}, "sites": [["Sc", "1a", 0, 0, 0], ["Ru", "1b", 0.5, 0.5, 0.5]]}}, "measured": ["Measured at an unlisted temperature: a = 3.203 Å (Transactions of the Metallurgical Society of AIME 224, 1082, 1962; COD 1523180). The relaxed volume is 1.9% smaller."], "notes_on_the_results": {"notes": ["Relaxed ScRu: space group Pm-3m, 2 atoms in the primitive cell, 16.13 Å³ per atom, 7.52 g/cm³", "Neighbours: Sc has 8 Ru at 2.76 Å and 6 Sc at 3.18 Å. Ru has 8 Sc at 2.76 Å and 6 Ru at 3.18 Å.", "Formation energy: −0.547 eV per atom, from hcp Sc (space group P6_3/mmc) and hcp Ru (space group P6_3/mmc).", "Magnetism: no moments. No lower state came from starting with parallel or opposed spins.", "Band gap (optB86b-vdW): none, so it is a metal. The density of states at the Fermi level, averaged over about 0.1 eV, is 0.90 per eV per atom."]}, "run_times": {"this_calculation": ["VASP, optB86b-vdW single point, 9 runs (light settings): from 11 s (2 atoms, 1,372 k-points, spin-polarised) to 1.8 min (2 atoms, 1,458 k-points) on 16 vCPUs, summing to 6.2 min.", "The learned potential PET-OMat, finite-difference Hessian to precondition DFT's relaxation, 2 runs (2 atoms): 11 to 12 s each on 4 vCPUs (AMD EPYC).", "VASP, optB86b-vdW relaxation, 2 runs (2 atoms, 3 steps): 35 s (1,372 k-points) and 63 s (3,456 k-points) on 16 vCPUs (AMD EPYC).", "VASP, optB86b-vdW single point with band energies (2 atoms, 1,372 k-points, bands at 140 k-points): 25 s on 16 vCPUs (Intel Xeon).", "Together these used 2.2 vCPU-hours."]}}